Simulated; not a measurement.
{"formula": "K3TiF6", "space_group": "P-1", "property": "electric field gradients and quadrupole couplings", "method": {"name": "r²SCAN+U (U = 1.4 eV on Ti)", "program": "our DFT code", "known_error": "In our tests on 74 crystals, none a known magnet or with a U, 83 quadrupole couplings lay typically 10% from the measured ones, but small ones can be far off, and in four salts with nearly degenerate d orbitals Fe's Mössbauer splittings were mostly 1.6 to 3 times too large."}, "notes": ["The gradients are for atoms at rest. Vzz is the tensor's principal value of largest size. A coupling is the size of eQVzz/h, for the isotope's tabulated quadrupole moment Q (Stone, IAEA, INDC(NDS)-0833, 2021). A site's number counts its element's sites in the structure's order.", "The gradients are those of the magnetic state, whose order, uneven filling of the orbitals or slight distortion can give a site a gradient or an asymmetry that the structure's symmetry forbids. Where it makes a site's atoms differ, the largest is given. An NQR line leaves out the hyperfine field of that order, which would split it.", "The remaining notes are on the crystal's structure and ground state.", "In our tests on five chlorides and bromides, the gap in r²SCAN with a U was up to 1.5 eV too narrow. We have tested no fluoride, whose gap may be several eV too narrow.", "r²SCAN+U can choose the wrong magnetic order, or give one to a crystal that really has none.", "A U can give moments to a compound with one d electron that really has none, as it does the metal SrVO₃, and VO₂, whose ions really pair."], "caution": "Some of these results are doubtful; see the notes after them.", "structure": {"cell": {"a": 6.004, "b": 6.252, "c": 6.123, "alpha": 91.17, "beta": 117.56, "gamma": 119.03}, "sites": [["K", "1a", 0, 0, 0], ["K", "2i", 0.495, 0.2578, 0.7264], ["Ti", "1g", 0, 0.5, 0.5], ["F", "2i", 0.0437, 0.8009, 0.3683], ["F", "2i", 0.0722, 0.6807, 0.8112], ["F", "2i", 0.4453, 0.6572, 0.6806]], "relaxed_in": "r²SCAN+U (U = 1.4 eV on Ti)", "starting_structure": "a calculated one from the Open Quantum Materials Database"}, "values": {"sites": {"K1": {"Vzz_1e21_V_per_m2": 1.53, "asymmetry": 0.8, "isotope": "39K", "quadrupole_coupling_size_MHz": 2.23, "highest_NQR_line_MHz": 1.23}, "K2": {"Vzz_1e21_V_per_m2": -1.13, "asymmetry": 0.93, "isotope": "39K", "quadrupole_coupling_size_MHz": 1.64, "highest_NQR_line_MHz": 0.932}, "Ti": {"Vzz_1e21_V_per_m2": 7.8, "asymmetry": 0.22, "Vzz_axis": "at 18° to its shortest bond (to F)", "isotope": "49Ti", "quadrupole_coupling_size_MHz": 46.6, "highest_NQR_line_MHz": 9.93}, "F1": {"Vzz_1e21_V_per_m2": 3.79, "asymmetry": 0.34}, "F2": {"Vzz_1e21_V_per_m2": 3.27, "asymmetry": 0.19}, "F3": {"Vzz_1e21_V_per_m2": 3.59, "asymmetry": 0.55}}}, "ground_state": {"method": "r²SCAN+U", "program": "our DFT code", "energy_above_hull_meV_per_atom": 15, "magnetic_order": "ferromagnetic", "kind_of_order_is_decided_in_this_method": false}, "repeats": [{"of": "a calculation of field gradients", "report": ["Electric field gradients at Ti, by VASP in r²SCAN+U, for the crystal at rest. Vzz is the tensor's principal value of largest size, in 10²¹ V/m², and η its asymmetry. C_Q is the size of eQVzz/h, for ⁴⁹Ti, which has spin 7/2 and Q = +247 mb. Every atom is held where it was in our DFT code's calculation of the field gradients.", "Ti: Vzz = +7.07 at 18° to its shortest bond (to F) and η = 0.23, so ⁴⁹Ti has C_Q = 42.2 MHz and its highest NQR line at 9.00 MHz.", "Vzz at other sites: K1 +1.48, K2 −1.09 (with η = 0.94, so of unsure sign), F1 +3.68, F2 +3.08, F3 +3.47.", "VASP can't search for the lowest filling of the d orbitals, so it was started from the one that our DFT code found, and kept that.", "In our tests in r²SCAN, gradients of over 10²¹ V/m² differed between the two codes by 2.5% in the median, and by 14% or more at one site in ten.", "The number of sites follows from the structure, which the repeat holds, so it isn't checked."], "run_times": {"this_calculation": ["Our DFT code, r²SCAN+U single point, 4 runs (10 atoms, spin-polarised): from 8 s (3×3×3 k-mesh, light settings) to 30 s (60 k-points) on 4 vCPUs, summing to 70 s.", "Our DFT code, r²SCAN+U single point (10 atoms, 6×6×6 k-mesh, spin-polarised): 12 s on 16 vCPUs (AMD EPYC).", "Our DFT code, r²SCAN+U search for the lowest filling of the orbitals, 2 runs (10 atoms, 3×3×3 k-mesh, spin-polarised, light settings): 15 to 72 s each on 4 vCPUs (Intel Xeon)."]}}], "notes_on_the_results": {"notes": ["Where the asymmetry is near 1, Vzz's sign and axis say little.", "The remaining notes are on the crystal's structure and ground state.", "The crystal lies 15 meV per atom above another structure of this formula, one built by analogy with a form of K₃TiCl₆, in space group P2_1/c.", "The magnetic order is undecided, since the lowest states are too close to rank with confidence.", "The electrons with a U may settle in several states, and this is the lowest that a search found in this cell."]}, "run_times": {"this_property": ["Our DFT code, r²SCAN+U single point with electric field gradients (10 atoms, 210 k-points, spin-polarised): 17 s on 16 vCPUs (AMD EPYC)."]}}